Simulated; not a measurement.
{"fragment": "Cl", "formula": "Cl", "covered_by": "W*, 23 in the cell, or 18.5 a nm²", "face": "tetragonal WSi₂(112)", "about": "Part of a network of reactions for the thermal atomic layer deposition of WSi2 on itself. The slab was cut from the crystal at rev-vdW-DF2's lattice (a = 3.226, c = 7.858 Å), and is 8.4 Å thick, with its lowest 57% of atoms held and Si outermost. In rev-vdW-DF2 it had the lowest surface energy of 19 endings of 9 low-index faces that aren't polar, each in its smallest cell, at chemical potentials midway between those of the film's equilibria with its two neighbouring solids. In rev-vdW-DF2's tests of this slab with Cl, CO and an adatom, a finer k-mesh than the energies' moved an energy of adsorption by up to 0.005 eV (0.3%), a wider cell (where the site was the same) by 0.04 eV (2.4%), and more held layers by 0.09 eV (5.5%), where the percentages are of those energies' mean size. Its outer atoms shift off their symmetric places, in patterns that lie within 0.02 eV a cell of one another. The film is taken to be this form of the crystal, though it may grow in another, or be amorphous.", "method": "Plane-wave PAW DFT in our DFT code. rev-vdW-DF2 made the structures and vibrations, from starts that learned potentials proposed, and r²SCAN+rVV10, optB88-vdW and RPBE are single points on those structures. optB88-vdW is close kin to rev-vdW-DF2, so their agreement shows little. RPBE has no dispersion, so it binds large fragments too weakly, to the slab and to each other. A star marks what is adsorbed. Energies are electronic, with no zero-point energy unless they say so. PET-MAD ran with D3 dispersion. The slab is W24Si60, with its lowest 48 atoms held, in a cell of 1.24 nm² by 27.5 Å, with a dipole correction. Its k-mesh is 2×2 shifted for structures and 3×3 for energies, which are extrapolated from a Gaussian smearing of 0.2 eV. Each energy had a search for lower electronic states. rev-vdW-DF2's also tested for a magnet, and the other methods have spin only where it found one. In a bond or a structure the slab's atoms are marked (s) and the layer's (l), and z is from the slab's highest atom under the layer alone. Atoms count as bonded within 1.22 times the sum of their covalent radii plus 0.1 Å, and hollows of different stacking aren't told apart. Wavenumbers are with the slab held still, so by the reduced mass the stretch of a bond to one of its atoms is too low, by up to about half where that atom is much the lighter. The layer is held still too, so the stretch of a heavy atom's bond to one of its light atoms can be several times too low. The layer serves as the surface. Its atoms stay near their places in the lowest arrangement found in which all touch the slab, and none of the slab's moves by over about 1.8 Å. Each energy is taken against that layer alone. Whatever the equation names is added to the whole layer. Whether such a layer would form, or last at a process's temperature, isn't tested here.", "the_layer_alone_in_rev-vdW-DF2": {"copies_by_their_bonds": {"W to 1 Si": 8, "W to 5 Si and 2 W": 5, "W to 2 Si": 4, "W to 3 Si and 1 W": 3, "W to 2 Si and 1 W": 2, "W to 5 Si and 1 W": 1}, "contacts_of_bonding_length_between_copies": {"W–W": 73}}, "known_errors": ["Against 9 binding energies of H, O and small molecules on Ru, Rh and Ir, derived from measurements, the mean absolute error was 0.33 eV (29% of the mean size) in rev-vdW-DF2, 0.49 (43%) in r²SCAN+rVV10, 0.33 (29%) in optB88-vdW and 0.29 (25%) in RPBE. In rev-vdW-DF2, all of them were too strong. RPBE's error is mostly that of NH₃ and two alkanes, which it binds too weakly or not at all. In rev-vdW-DF2, 7 differences between them of over 0.2 eV (0.61 on average) were 25% off, and 100% had the right sign. So rev-vdW-DF2 missed our pass mark (0.2 eV and 25%, with differences under 50% off and 85% right in sign). Trends between faces are barely tested. No measured case had a halogen, a precursor or a large ligand, or was on Mo or a compound.", "That check is of clean faces. Among spectators only two values were checked, water's binding among O on Ru and CO's barrier to burning among O on Rh (with 0.44 of a layer, against the measured 0.5), and the mean absolute error was 0.18 eV (20% of the mean size) in rev-vdW-DF2, 0.33 (37%) in r²SCAN+rVV10, 0.18 (21%) in optB88-vdW and 0.27 (30%) in RPBE. These are too few for a pass.", "A lower arrangement may exist. A fragment that is no step's reactant has seldom had such a start.", "Of 161 random states and tops on covered faces, a search twice as long from another seed found one lower by over 0.1 eV for 29 (18%), by 1.12 eV at most, and only a higher one for 25. It found one for 1 of the 2 that had none.", "In 14 random cases with no spin in the narrower cells, VASP's r²SCAN+rVV10 gave the saddles' heights over their two ends within 0.008 eV of this program's on average (1.0% of their mean size), and 0.04 eV at worst."], "search": "The learned potential PET-MAD relaxed 32 starts. Another learned potential relaxed the lowest again, with more starts. DFT relaxed 4 of the proposed structures.", "reaction": "Cl(g) → Cl*", "its_energy_eV": {"covered": {"rev-vdW-DF2": -5.1, "r²SCAN+rVV10": -5.31, "optB88-vdW": -5.06, "RPBE": -4.62, "range": "0.69 eV, 14% of their mean size (0.25 eV without RPBE)", "signs": "agree"}, "clean": {"rev-vdW-DF2": -3.82, "r²SCAN+rVV10": -3.93, "optB88-vdW": -3.8, "RPBE": -3.49}}, "rise_from_the_clean_face_eV": {"rev-vdW-DF2": -1.28, "r²SCAN+rVV10": -1.38, "optB88-vdW": -1.26, "RPBE": -1.13, "range": "0.25 eV, 20% of their mean size (0.12 eV without RPBE)", "signs": "agree"}, "in_rev-vdW-DF2": {"bonded": "Cl to 2 W", "bonded_on_the_clean_face": "Cl to 1 Si", "bonds_to_the_slab_Å": {"Cl1–W(l)": [2.47, 2.48]}, "bader_charge_e": -0.6, "work_function_eV": {"the_layer_alone": 4.53, "with_it": 4.6}, "wavenumbers_cm-1": "82 157 266", "structure_Å": "Cl1 0.00 0.00 4.39; W(l) 0.44 -1.59 2.55; W(l) -1.24 1.04 2.50"}, "doubts": ["Some of these results are doubtful; see the notes after them."], "notes_on_the_results": {"doubts": ["The layer itself may not last. In rev-vdW-DF2 a structure of it in which a copy rose out of contact with the slab lay 0.14 eV lower, and was set aside."]}, "run_times": ["a search for a fragment's layers with the learned potential PET-MAD (112 atoms): 5,081 s on 16 vCPUs (AMD EPYC).", "anneals by molecular dynamics, and relaxations with a learned potential, and not DFT (107 atoms): 39 s on one shared H100.", "relaxations with a learned potential, and not DFT, 2 runs (107 to 108 atoms): 2 to 6 s each on one shared H100.", "rev-vdW-DF2 relaxation of a slab in our DFT code, 8 runs (107 to 108 atoms): 163 to 259 s each on 16 vCPUs (AMD EPYC, Intel Xeon).", "rev-vdW-DF2 single point on a slab in our DFT code, with a search for lower electronic states, 4 runs (107 to 108 atoms): 27 to 919 s each on 16 vCPUs (AMD EPYC, Intel Xeon).", "a search for a fragment's poses with the learned potential PET-MAD (108 atoms): 110 s on 16 vCPUs (AMD EPYC).", "r²SCAN+rVV10 single point on a slab in our DFT code, with a search for lower electronic states, 2 runs (107 to 108 atoms): 182 to 396 s each on 16 vCPUs (AMD EPYC, Intel Xeon).", "optB88-vdW single point on a slab in our DFT code, with a search for lower electronic states, 2 runs (107 to 108 atoms): 53 to 65 s each on 16 vCPUs (AMD EPYC, Intel Xeon).", "RPBE single point on a slab in our DFT code, with a search for lower electronic states, 2 runs (107 to 108 atoms): 47 to 48 s each on 16 vCPUs (AMD EPYC).", "rev-vdW-DF2 force constants of an adsorbate by finite differences in our DFT code (108 atoms): 279 s on 16 vCPUs (Intel Xeon)."]}